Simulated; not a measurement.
{"formula": "Ni2AgZn9", "space_group": "P4/mmm", "property": "electric field gradients and quadrupole couplings", "method": {"name": "r²SCAN", "program": "dft", "known_error": "In our tests on 74 crystals, 83 quadrupole couplings of various elements lay typically 10% from the measured ones, and within 25% four times in five, though small ones can be far off."}, "notes": ["The gradients are for atoms at rest. Vzz is the tensor's principal value of largest size. A coupling is the size of eQVzz/h, for the isotope's tabulated quadrupole moment Q (Stone, IAEA, INDC(NDS)-0833, 2021). A site's number counts its element's sites in the structure's order."], "caution": "Some of these results are doubtful; see the notes after them.", "values": {"sites": {"Ni": {"Vzz_1e21_V_per_m2": null}, "Ag": {"Vzz_1e21_V_per_m2": 0.68, "asymmetry": 0.0}, "Zn1": {"Vzz_1e21_V_per_m2": 0.53, "asymmetry": 0.0, "Vzz_axis": "along c", "isotope": "67Zn", "quadrupole_coupling_size_MHz": 1.55, "highest_NQR_line_MHz": 0.465}, "Zn2": {"Vzz_1e21_V_per_m2": 2.14, "asymmetry": 0.46, "Vzz_axis": "at right angles to c", "isotope": "67Zn", "quadrupole_coupling_size_MHz": 6.31, "highest_NQR_line_MHz": 1.82}, "Zn3": {"Vzz_1e21_V_per_m2": 2.3, "asymmetry": 0.0, "Vzz_axis": "along c", "isotope": "67Zn", "quadrupole_coupling_size_MHz": 6.78, "highest_NQR_line_MHz": 2.03}, "Zn4": {"Vzz_1e21_V_per_m2": 1.2, "asymmetry": 0.59, "Vzz_axis": "at right angles to c", "isotope": "67Zn", "quadrupole_coupling_size_MHz": 3.53, "highest_NQR_line_MHz": 1.0}}}, "structure": {"cell": {"a": 3.765, "c": 11.265}, "sites": [["Ni", "2g", 0, 0, 0.3409], ["Ag", "1a", 0, 0, 0], ["Zn", "1c", 0.5, 0.5, 0], ["Zn", "2e", 0, 0.5, 0.5], ["Zn", "2h", 0.5, 0.5, 0.3402], ["Zn", "4i", 0, 0.5, 0.1825]], "relaxed_in": "r²SCAN", "starting_structure": "a calculated one from the Alexandria database"}, "ground_state": {"method": "r²SCAN", "program": "dft", "energy_above_hull_meV_per_atom": 57, "magnetic_order": "none"}, "notes_on_the_results": {"notes": ["In 10²¹ V/m², Vzz comes out as +0.03 (asymmetry 0.00) at Ni. That isn't given as a value, since it changes much with the k-points.", "At Zn4, a coarser mesh of k-points changes the gradient by 8%.", "At Ag, a coarser mesh of k-points may change the gradient by up to a quarter, or by 0.04 × 10²¹ V/m² where it is small."]}, "run_times": {"this_property": ["r²SCAN single point with electric field gradients (12 atoms, 1,152 k-points): 17 s on 16 vCPUs (AMD EPYC).", "r²SCAN single point with electric field gradients (12 atoms, 588 k-points): 26 s on 4 vCPUs (AMD EPYC).", "Together these used 6.3 vCPU-minutes."]}}